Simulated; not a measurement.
{"formula": "PuMo2Si2C", "space_group": "P4/mmm", "property": "Bader charges", "method": {"name": "r²SCAN, with Bader's analysis of the density", "program": "our DFT code", "known_error": "In our tests on over 100 crystals, our DFT code's and VASP's mean charges of an element differed by 0.01 e in the median, and by about 0.3 e at most, in perchlorates, where our DFT code's match a calculation with all the electrons."}, "notes": ["A Bader charge is not an oxidation state: in a salt it's usually smaller, and in an alloy it also counts how the atoms share the space.", "Our own script averages the atoms' charges, and gives any maximum of the density on a bond between two like atoms of a non-metal or metalloid to those atoms.", "Electrons between the atoms, as in an electride, count as an atom's unless the density has a maximum there.", "The values leave out spin–orbit coupling.", "The remaining notes are on the crystal's structure and ground state.", "A partly filled 5f shell has several states in r²SCAN, and a calculation can end in one that is up to 0.1 eV per atom above the lowest, with another gap and another ranking of the magnetic orders. In our tests, r²SCAN's volumes for metals with moments on plutonium ran from 6% too small to 10% too large.", "The ground state's moments on plutonium are the spins alone, without the orbital moments that spin–orbit coupling brings. The real moments on plutonium, and their order, may be quite different, and in many such metals they vanish.", "DFT can miss strong correlation in the 5f bands of plutonium, so the real states at the Fermi level may be quite different.", "r²SCAN can give a metal moments that are too large, or that the real one lacks, and can choose the wrong order."], "values": {"mean_charges_e": {"Pu": 1.44, "Mo": 0.6, "Si": -0.59, "C": -1.46}, "mean_basin_volumes_Å3": {"Pu": 19.9, "Mo": 14.6, "Si": 17.2, "C": 10.4}}, "structure": {"cell": {"a": 4.197, "c": 5.326}, "sites": [["Pu", "1a", 0, 0, 0], ["Mo", "2e", 0, 0.5, 0.5], ["Si", "2h", 0.5, 0.5, 0.2209], ["C", "1b", 0, 0, 0.5]], "relaxed_in": "r²SCAN", "starting_structure": "a calculated one, made by putting other elements into a structure from the Materials Project or the Crystallography Open Database and relaxing it with the learned potential PET-OMat"}, "ground_state": {"method": "r²SCAN", "program": "our DFT code", "energy_above_hull_meV_per_atom": 0, "magnetic_order": "antiferromagnetic"}, "run_times": {"this_property": ["Our DFT code, r²SCAN single point with Bader charges (12 atoms, 490 k-points, spin-polarised): 60 s on 16 vCPUs (Intel Xeon)."]}}